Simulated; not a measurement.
{"formula": "WSi2O6", "space_group": "C2/c", "property": "Raman spectrum", "method": {"name": "harmonic modes at Γ, from force constants by displacements in r²SCAN+U", "program": "The DFT code, with our own scripts for the modes and their symmetries", "known_error": "In our tests on 11 magnets with a gap, ten of them with a U, half of 62 measured Raman lines were met within 1.2%, and nine in ten within 3.8%."}, "notes": ["Only a few kinds of bond are examined in naming a mode's motion, so it may also stretch others.", "Scattering by magnons is left out.", "Wavevectors q are in the reciprocal axes of the conventional cell.", "The values leave out spin–orbit coupling.", "The remaining notes are on the crystal's structure and ground state.", "The gap in r²SCAN+U may be too narrow, but a U on Mo or W can also open a gap in a crystal that is really a metal.", "The magnetic orders were compared without spin–orbit coupling, which is strong on W, and can change which is lowest.", "r²SCAN+U can choose the wrong magnetic order, or give one to a crystal that really has none."], "caution": "Some of these results are doubtful; see the notes after them.", "structure": {"cell": {"a": 9.724, "b": 9.093, "c": 5.373, "beta": 110.65}, "sites": [["W", "4e", 0, 0.1061, 0.25], ["Si", "8f", 0.1933, 0.4187, 0.2457], ["O", "8f", 0.1237, 0.0641, 0.6352], ["O", "8f", 0.1397, 0.2516, 0.2082], ["O", "8f", 0.1387, 0.4977, 0.4636]], "relaxed_in": "r²SCAN+U (U = 3 eV on W)", "starting_structure": "a calculated one from the Alexandria database"}, "values": {"lines_allowed_by_symmetry": 27, "strongest_line_cm-1": null, "strongest_line_percent_of_area": null, "strongest_line_efficiency_1e-9_per_cm_per_sr": null, "total_efficiency_1e-9_per_cm_per_sr": null, "lines": [{"frequency_cm-1": 105, "symmetry": "Bg", "kinetic_energy_and_motion": "W 77%"}, {"frequency_cm-1": 119, "symmetry": "Ag", "kinetic_energy_and_motion": "O 82%"}, {"frequency_cm-1": 126, "symmetry": "Bg", "kinetic_energy_and_motion": "O 60%, Si 25%"}, {"frequency_cm-1": 148, "symmetry": "Ag", "kinetic_energy_and_motion": "W 79%"}, {"frequency_cm-1": 166, "symmetry": "Ag", "kinetic_energy_and_motion": "O 68%, Si 31%"}, {"frequency_cm-1": 166, "symmetry": "Bg", "kinetic_energy_and_motion": "W 76%, O 20%"}, {"frequency_cm-1": 202, "symmetry": "Bg", "kinetic_energy_and_motion": "O 88%"}, {"frequency_cm-1": 222, "symmetry": "Ag", "kinetic_energy_and_motion": "O 70%, Si 30%"}, {"frequency_cm-1": 262, "symmetry": "Bg", "kinetic_energy_and_motion": "O 91%"}, {"frequency_cm-1": 312, "symmetry": "Ag", "kinetic_energy_and_motion": "O 91%"}, {"frequency_cm-1": 314, "symmetry": "Bg", "kinetic_energy_and_motion": "O 90%"}, {"frequency_cm-1": 352, "symmetry": "Bg", "kinetic_energy_and_motion": "O 84%"}, {"frequency_cm-1": 374, "symmetry": "Ag", "kinetic_energy_and_motion": "O 85%"}, {"frequency_cm-1": 396, "symmetry": "Ag", "kinetic_energy_and_motion": "O 74%, Si 25%"}, {"frequency_cm-1": 437, "symmetry": "Bg", "kinetic_energy_and_motion": "Si 52%, O 42%"}, {"frequency_cm-1": 507, "symmetry": "Ag", "kinetic_energy_and_motion": "O 75%, Si 23%"}, {"frequency_cm-1": 524, "symmetry": "Bg", "kinetic_energy_and_motion": "O 95%"}, {"frequency_cm-1": 557, "symmetry": "Bg", "kinetic_energy_and_motion": "O 66%, Si 30%"}, {"frequency_cm-1": 592, "symmetry": "Ag", "kinetic_energy_and_motion": "O 70%, Si 28%"}, {"frequency_cm-1": 690, "symmetry": "Ag", "kinetic_energy_and_motion": "O 58%, Si 42%"}, {"frequency_cm-1": 795, "symmetry": "Bg", "kinetic_energy_and_motion": "O 65%, Si 35%; stretches Si–O"}, {"frequency_cm-1": 821, "symmetry": "Bg", "kinetic_energy_and_motion": "Si 74%, O 26%; stretches Si–O"}, {"frequency_cm-1": 870, "symmetry": "Ag", "kinetic_energy_and_motion": "O 67%, Si 33%; stretches Si–O"}, {"frequency_cm-1": 911, "symmetry": "Bg", "kinetic_energy_and_motion": "O 69%, Si 30%; stretches Si–O"}, {"frequency_cm-1": 1070, "symmetry": "Ag", "kinetic_energy_and_motion": "O 75%, Si 25%; stretches Si–O"}, {"frequency_cm-1": 1093, "symmetry": "Ag", "kinetic_energy_and_motion": "O 75%, Si 25%; stretches Si–O"}, {"frequency_cm-1": 1126, "symmetry": "Bg", "kinetic_energy_and_motion": "O 90%; stretches Si–O"}], "optical_modes_by_where_symmetry_allows_them": {"Raman": "13Ag + 14Bg", "infrared": "12Au + 12Bu"}}, "ground_state": {"method": "r²SCAN+U", "program": "dft", "energy_above_hull_meV_per_atom": 84, "magnetic_order": "ferromagnetic", "kind_of_order_is_decided_in_this_method": false}, "notes_on_the_results": {"notes": ["The lines' areas aren't calculated. The DFT code gives a magnet's only in a GGA, and in PBEsol without a U this one has no gap, or almost none.", "Its harmonic spectrum, by frozen waves, has a mode of 13i cm⁻¹ at q = (0, 1/4, 0), so the crystal may distort at 0 K, and all of this is for the undistorted structure.", "The remaining notes are on the crystal's structure and ground state.", "Started from a learned potential's guess instead, DFT relaxes the crystal into another form, with space group C2/c and 11.99 Å³ per atom, which is 10 meV per atom lower.", "Another structure of this formula, one from the Materials Project in space group C2/c too, with much the same sites but 3% smaller in volume, lies 10 meV per atom below the crystal.", "The magnetic order is undecided, since the lowest states are too close to rank with confidence.", "The gap depends on the order: in r²SCAN+U and on the same k-points, another state, with opposed spins and no net moment, has a gap that is 0.06 eV wider.", "A U works against bonds between atoms of Mo or W, and favours moments in their place. In this crystal, atoms of Mo or W have moments, and their polyhedra share edges or faces. Not all such neighbours really bond. But if these do, their moments, their couplings and the gap may be false, and a form with shorter bonds may be more stable. An oxide may also seem much more stable than it is: of 36 with such moments, the U lowered the energy above the hull in 28, and by over 100 meV per atom in 11."]}, "run_times": {"this_property": ["r²SCAN+U finite-difference Γ-point phonons with their ground state (18 atoms, 75 k-points, spin-polarised): 11 min on 16 vCPUs (AMD EPYC).", "PBEsol single point (18 atoms, 45 k-points, spin-polarised): 15 s on 4 vCPUs (Intel Xeon).", "Together these used 3.0 vCPU-hours."]}}